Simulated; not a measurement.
{"subject": "Diffusion of one Ni adatom on bare θ-TaN(0001), ending in Ta", "series": ["Adatoms on bare θ-TaN(0001), ending in Ta, in which the adatom changes", "Ni adatoms on bare faces of compounds and semiconductors, in which the substrate changes"], "substrate": "The cell has Ta₄₈N₃₆ and one adatom, in 10.15 × 10.15 Å at 120°, and is 24.1 Å high. The slab was cut from the bulk crystal, with 7 atomic layers, and Ta outermost on both sides. The lowest 3 are held at the bulk's places. Its lattice constants are r²SCAN+rVV10's. θ-TaN has the structure of WC, and isn't the usual hexagonal phase, ε. Barrier films are mostly cubic or amorphous. The clean slab was relaxed in each semilocal method, also from one random shake, which found nothing lower by over 0.02 eV.", "method": {"rev-vdW-DF2": "Plane-wave PAW in the DFT code, with a cutoff of 510 eV (the middle of a smooth one), 3 × 3 k-points centred on Γ, Gaussian smearing of 0.15 eV extrapolated to zero, and a dipole correction. Sites and saddles were run without spin, unless a test of each found a lower magnetic state. Each site and saddle is converged to 0.03 eV/Å on DFT's own forces, and each saddle's DFT curvature along its path is negative or nearly zero, unless a doubt says otherwise. Forces had an SCF tolerance of 1e-6 eV an atom, which is looser than the default. Each energy had the default, and the program's search for lower electronic states. In a magnetic slab that search keeps the order of the slab's moments.", "r²SCAN+rVV10": "Converged in the same way in the same cell, with a cutoff of 510 eV. Its points began at rev-vdW-DF2's, and it had no search of its own for other sites or paths.", "RPBE": "Converged in the same way in the same cell, with a cutoff of 510 eV. Its points began at rev-vdW-DF2's, and it had no search of its own for other sites or paths.", "search": "The learned potential PET-OMat-S v1.0.0, corrected to this case's 13 rev-vdW-DF2 points, proposed the structures. From 6 unlike places it found 2 sites and traced 2 paths between sites. Exchange with the surface's atoms isn't covered. Every energy here is DFT's, but which sites a saddle joins, and the stability of each point in other directions, rest on that corrected potential.", "left_out": "The energies have no zero-point or thermal part, and no spin–orbit coupling. The cell is neutral, and the surface has no defects but those named."}, "known_errors": ["Against 87 measured barriers on flat faces, mostly of metals, r²SCAN+rVV10's median error is 26% (0.08 eV), more often too high than too low, which misses our mark of 20%. Between cases that share an adatom or a substrate and differ by over 0.1 eV, it has the right order in 169 of 186 pairs, with a mean error of 47% of the mean difference. The measurements have errors too, and those of different laboratories sometimes differ severalfold. Only 9 of them aren't on metals (Ge(001), Si(001), TiO2(110), graphene), and there the median error is 31% (0.09 eV), or 26% in PBEsol.", "Against 26 measured adsorption energies of metal atoms, nearly all on metals, r²SCAN+rVV10's median error is 26% (0.53 eV; always guessing the measured median gives 15%), and it binds too strongly in 21. That misses our mark of 10%.", "A harder search from other starts, begun on another potential, was made for 19 random cases of this sort (4 slower ones, on the less symmetric faces above all, had not ended, and may do worse). It changed 1 of 18 barriers by over 0.03 eV (+0.12 eV), and 3 more had a value in only one of the searches. Rearranged structures are only met by chance, and it met one over 0.1 eV below the usual search's lowest in 4 of those cases. In one its lowest site was 0.1 eV (3%) lower.", "Thicker or wider slabs of this sort weren't tried with an adatom."], "meanings": "An adsorption energy is from the clean slab and the free atom, and is negative where the atom binds. A barrier for hopping is the highest saddle on the lowest route that was found from the adatom's lowest site to a copy of it, less that site's energy. A structure counts as rearranged, and not as a site, if an atom of the slab has left its place, or if the adatom lies over 2 Å below where it would touch the slab from above (by covalent radii).", "doubts": ["Some of these results are doubtful; see the notes after them."], "energies_eV": {"barrier for hopping, in the easiest direction": {"rev-vdW-DF2": 0.354, "r²SCAN+rVV10": 0.274, "RPBE": 0.308}, "adsorption energy": {"rev-vdW-DF2": -5.218, "r²SCAN+rVV10": -4.964, "RPBE": -4.559}}, "agreement_between_methods": ["The barrier for hopping spans 0.080 eV among these 3 methods, or 26% of their mean size.", "The adsorption energy spans 0.659 eV among these 3 methods, or 13% of their mean size.", "They agree on the sign of each energy that more than one of them gives."], "rates_per_second": {"about": "At 25, 100, 250 and 400 °C, for crossing one copy of that saddle from the site that its barrier counts from, by transition-state theory with no tunnelling or recrossing. Every method takes rev-vdW-DF2's prefactors, which treat the adatom alone, on a held slab, as a quantum harmonic oscillator. The prefactors haven't been checked against measurements, and an error of 0.1 eV in a barrier changes a rate 49-fold at 25 °C and 5.6-fold at 400 °C.", "hopping, in the easiest direction": {"prefactor": "3.0e12, 3.0e12, 3.0e12, 3.0e12 (from vibrations of 3.5, 3.5 and 6.9 THz at the site, and 4.2 and 6.8 THz across the saddle)", "rev-vdW-DF2": "3.1e6, 4.9e7, 1.2e9, 6.6e9", "r²SCAN+rVV10": "7.0e7, 5.9e8, 6.8e9, 2.6e10", "RPBE": "1.9e7, 2.1e8, 3.2e9, 1.5e10", "fastest_over_slowest": "23, 12, 5.9, 4"}}, "routes_in_rev-vdW-DF2": {"barrier for hopping, in the easiest direction": "Routes of this height span the whole plane. On the corrected potential one of them has 2 moves, of 1.7 and 1.7 Å, and advances by (2.5, 1.5) Å."}, "sites_and_saddles_in_rev-vdW-DF2": {"lowest site": {"nearest_neighbours_A": "3 Ta at 2.49", "height_over_the_clean_slab's_outermost_atom_A": 1.81, "most_displaced_atom_of_the_slab": "Ta, by 0.02 Å", "adatom's_Bader_charge_e": -0.56, "adatom's_Hirshfeld_moment_muB": 0.0, "change_in_the_work_function_eV": -0.35, "atoms_around_the_adatom_A": "Ni 0.00 0.00 0.00; Ta -0.86 -1.48 -1.80; Ta 1.71 0.00 -1.80; Ta -0.86 1.48 -1.80; N 0.00 0.00 -3.27; Ta 1.69 -2.93 -1.81; Ta -3.38 0.00 -1.81; Ta 1.69 2.93 -1.81"}, "saddle of the hop": {"energy_over_the_lowest_site_eV": 0.354, "nearest_neighbours_A": "1 Ta at 2.40, 1 Ta at 2.41", "height_over_the_clean_slab's_outermost_atom_A": 1.85, "most_displaced_atom_of_the_slab": "Ta, by 0.05 Å", "adatom's_Bader_charge_e": -0.57, "adatom's_Hirshfeld_moment_muB": 0.0, "change_in_the_work_function_eV": -0.34, "adatom's_rough_share_of_the_motion_along_the_path": 0.97, "atoms_around_the_adatom_A": "Ni 0.00 0.00 0.00; Ta -1.41 -0.59 -1.86; Ta 1.22 0.92 -1.86; Ta 1.16 -2.01 -1.80; Ta -1.36 2.35 -1.82; N -0.52 0.90 -3.30; N -0.52 -2.04 -3.32; N 2.03 -0.56 -3.32; Ta -1.37 -3.50 -1.85; Ta 3.72 -0.56 -1.85"}, "other site 1": {"energy_over_the_lowest_site_eV": 0.275, "nearest_neighbours_A": "3 Ta at 2.49", "height_over_the_clean_slab's_outermost_atom_A": 1.83, "most_displaced_atom_of_the_slab": "Ta, by 0.03 Å", "adatom's_Bader_charge_e": -0.62, "adatom's_Hirshfeld_moment_muB": 0.0, "change_in_the_work_function_eV": -0.31, "atoms_around_the_adatom_A": "Ni 0.00 0.00 0.00; Ta -1.71 0.00 -1.81; Ta 0.86 -1.49 -1.81; Ta 0.86 1.49 -1.81; N -0.85 -1.47 -3.29; N -0.85 1.47 -3.29; N 1.70 0.00 -3.29; Ta -1.69 -2.94 -1.82; Ta -1.69 2.94 -1.82; Ta 3.39 0.00 -1.82"}}, "clean_surface": {"work_function_eV": {"rev-vdW-DF2": 5.22, "r²SCAN+rVV10": 5.22, "RPBE": 4.92}, "top_layer's_d_band_centre_from_the_Fermi_level_eV": {"rev-vdW-DF2": {"Ta": 1.27}}, "largest_Hirshfeld_moment_of_an_atom_muB": {"rev-vdW-DF2": 0.0, "r²SCAN+rVV10": 0.32, "RPBE": 0.0}}, "free_atom": {"moment_muB": {"rev-vdW-DF2": 2.0, "r²SCAN+rVV10": 2.0, "RPBE": 2.0}}, "notes_on_the_results": {"doubts": ["For the free atom, the program warned in rev-vdW-DF2 that it couldn't confirm the electronic state as the lowest.", "For the clean slab, the program warned in r²SCAN+rVV10 that a lower magnetic order may exist.", "For the lowest site and clean slab, the program warned in r²SCAN+rVV10 that it couldn't confirm the electronic state as the lowest.", "The clean slab is magnetic in r²SCAN+rVV10 (up to 0.32 μB on an atom), but not in rev-vdW-DF2 and RPBE. That magnetism may be an error of the functional, which its values then carry."]}, "run_times": ["r²SCAN+rVV10 relaxation of a clean slab (84 atoms): 3,736 s on 16 vCPUs (AMD EPYC).", "rev-vdW-DF2 relaxation of a clean slab, 2 runs (84 atoms): 76 to 416 s each on 16 vCPUs (AMD EPYC).", "search for sites and paths on the learned potential PET-OMat-S v1.0.0 (85 atoms): 56 s on 8 vCPUs (Intel Xeon).", "rev-vdW-DF2 single points that steer the search in the DFT code, 3 runs (85 atoms): 323 to 495 s each on 16 vCPUs (AMD EPYC, Intel Xeon, Intel Xeon 6975P-C).", "search for sites and paths on the learned potential PET-OMat-S v1.0.0, corrected to the DFT points so far, 2 runs (85 atoms): 98 to 121 s each on 8 vCPUs (AMD EPYC, Intel Xeon).", "rev-vdW-DF2 points that settle a minimum, and its search for lower states, in the DFT code, 2 runs (85 atoms): 920 to 1,247 s each on 16 vCPUs (Intel Xeon).", "rev-vdW-DF2 points that settle a saddle, and its search for lower states, in the DFT code (85 atoms): 827 s on 16 vCPUs (AMD EPYC).", "rev-vdW-DF2 single point of a clean slab, with the search for lower states, in the DFT code (84 atoms): 363 s on 16 vCPUs (AMD EPYC).", "rev-vdW-DF2 states of a free atom in the DFT code (1 atoms): 324 s on 8 vCPUs (AMD EPYC).", "rev-vdW-DF2 single points for the adatom's vibrations in the DFT code, 2 runs (85 atoms): 678 to 1,906 s each on 16 vCPUs (AMD EPYC 9755, Intel Xeon).", "r²SCAN+rVV10 single point of a clean slab, with the search for lower states, in the DFT code (84 atoms): 2,567 s on 16 vCPUs (AMD EPYC).", "r²SCAN+rVV10 states of a free atom in the DFT code (1 atoms): 150 s on 8 vCPUs (AMD EPYC).", "r²SCAN+rVV10 points that settle a minimum, and its search for lower states, in the DFT code, 2 runs (85 atoms): 3,792 to 8,467 s each on 16 vCPUs (Intel Xeon, Intel Xeon 6975P-C).", "r²SCAN+rVV10 points that settle a saddle, and its search for lower states, in the DFT code (85 atoms): 3,583 s on 16 vCPUs (Intel Xeon).", "RPBE relaxation of a clean slab, 2 runs (84 atoms): 134 to 441 s each on 16 vCPUs (AMD EPYC).", "RPBE single point of a clean slab, with the search for lower states, in the DFT code (84 atoms): 514 s on 16 vCPUs (AMD EPYC).", "RPBE states of a free atom in the DFT code (1 atoms): 23 s on 8 vCPUs (AMD EPYC).", "RPBE points that settle a minimum, and its search for lower states, in the DFT code, 2 runs (85 atoms): 1,795 to 2,693 s each on 16 vCPUs (AMD EPYC 9755, Intel Xeon).", "RPBE points that settle a saddle, and its search for lower states, in the DFT code (85 atoms): 1,234 s on 16 vCPUs (AMD EPYC)."]}